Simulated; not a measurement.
{"material": "amorphous As₃₂Ge₁₈Se₃₁S₁₉", "nominal_atomic_percent": {"As": 32.0, "Ge": 18.0, "S": 19.0, "Se": 31.0}, "how_its_cells_were_made": "A learned potential (a NEP) cooled 6 melts of about 100 atoms (starting temperature 1200 K) at 0.7 K/ps, under 0.3 GPa, and another, PET-MAD, annealed them. VASP, in r²SCAN+rVV10 without spin, then relaxed each glass's atoms and volume at 0 K. The melts were cooled under a load, which was chosen to bring six trial glasses near their measured densities. So fast a quench leaves more disorder than a real glass has, and the composition may really crystallise or unmix.", "cell": "Number 3 of 6. One cell's values scatter about the glass's.", "atoms_in_the_cell": {"As": 32, "Ge": 18, "S": 19, "Se": 31}, "structure": {"method": "A learned potential's quench, last relaxed in r²SCAN+rVV10 by our DFT code.", "cubic_cell_side_angstrom": 14.106, "positions_angstrom": {"As": [[0.22, 7.98, 10.62], [11.81, 2.97, 6.0], [1.66, 10.1, 3.71], [4.38, 11.94, 9.48], [0.52, 2.31, 11.04], [0.34, 5.68, 11.49], [6.39, 7.27, 2.0], [12.17, 4.65, 11.36], [0.38, 0.51, 13.87], [4.54, 1.99, 7.29], [5.71, 6.68, 13.77], [7.1, 9.58, 1.34], [7.25, 0.12, 3.15], [2.85, 6.6, 2.71], [11.3, 6.41, 12.86], [1.4, 9.95, 6.31], [1.78, 4.3, 8.76], [11.18, 0.56, 11.35], [2.54, 3.34, 6.58], [6.13, 9.11, 13.14], [13.9, 2.72, 8.71], [11.84, 2.06, 3.7], [13.67, 6.57, 13.68], [9.38, 12.2, 9.47], [7.36, 1.21, 12.18], [5.92, 3.89, 11.15], [1.14, 1.35, 7.15], [2.93, 0.69, 8.72], [5.28, 9.63, 9.2], [10.01, 0.03, 8.0], [8.2, 4.9, 11.69], [11.8, 12.47, 10.19]], "Ge": [[10.0, 4.67, 5.8], [3.67, 3.46, 1.5], [9.49, 10.1, 13.24], [13.06, 12.66, 2.62], [2.46, 10.73, 10.5], [6.98, 5.55, 7.67], [4.33, 0.77, 0.59], [11.62, 6.88, 8.42], [6.94, 11.34, 4.83], [13.39, 9.53, 3.88], [14.03, 5.98, 4.21], [9.41, 2.36, 3.49], [4.37, 12.7, 5.82], [11.97, 8.27, 11.37], [6.55, 8.16, 6.39], [9.01, 13.55, 11.51], [0.29, 4.42, 0.5], [4.18, 12.58, 12.85]], "S": [[0.35, 0.16, 11.53], [12.71, 7.45, 3.19], [10.69, 8.56, 9.57], [5.71, 12.08, 11.36], [7.71, 7.6, 8.22], [5.61, 2.58, 0.79], [7.71, 5.67, 13.79], [11.17, 4.92, 9.35], [8.45, 12.32, 3.54], [6.67, 1.99, 10.19], [6.17, 6.08, 5.66], [3.61, 0.64, 12.61], [7.89, 1.47, 4.87], [5.12, 12.81, 0.77], [9.28, 9.09, 1.1], [10.35, 1.63, 9.55], [12.02, 10.68, 2.56], [7.8, 9.28, 4.91], [4.86, 11.54, 3.98]], "Se": [[2.54, 4.45, 13.76], [0.4, 4.1, 2.87], [1.28, 12.42, 3.11], [9.14, 2.88, 12.55], [8.81, 1.1, 1.58], [13.09, 10.22, 6.13], [2.87, 2.64, 10.21], [13.97, 7.29, 8.36], [2.39, 12.11, 7.04], [4.51, 9.14, 6.96], [8.76, 12.31, 13.59], [3.52, 8.55, 10.43], [4.36, 4.83, 3.26], [12.29, 13.3, 7.99], [8.06, 8.9, 11.75], [11.79, 10.23, 12.68], [8.49, 3.78, 7.47], [2.63, 1.42, 2.12], [0.46, 10.9, 9.39], [1.94, 7.02, 4.93], [2.27, 11.23, 12.86], [4.16, 0.87, 5.18], [13.09, 2.5, 14.05], [4.42, 8.42, 2.77], [9.17, 4.75, 3.57], [13.54, 4.65, 6.16], [10.69, 6.92, 6.22], [5.19, 5.09, 9.19], [11.87, 13.85, 4.36], [12.57, 13.29, 0.34], [6.5, 12.42, 6.92]]}}, "density": {"method": "The volume that VASP's r²SCAN+rVV10 gave after the learned potential's quench.", "known_error": "It was about 4% under the measured density in 32 chalcogenide glasses and films.", "g_per_cm3": 4.0}, "thermal_conductivity": {"method": "Calculated by the harmonic theory of Allen and Feldman, in r²SCAN+rVV10 without spin, by our plane-wave PAW DFT code. That relaxed the cell's atoms again at its volume, to 0.003 eV/Å, and found its force constants by perturbation theory, at 300 eV and Γ. They were interpolated to 4×4×4 wavevectors, with the long-ranged forces of the Born charges. A mode's diffusivity sums its couplings to the others by the heat flux, and we gave that sum's delta function a Gaussian's standard deviation of 0.5 meV, which is four spacings of the lower half of the modes. The modes have Bose–Einstein statistics, and the structure is frozen at every temperature. Anharmonicity, the long free paths of sound waves, any electrons' heat and a film's interfaces are left out.", "known_error": "It usually reads low, and it failed its check on changes. For about 35 chalcogenide glasses and films at room temperature, it gave a median of about 0.75 of the measured value, and 0.6 to 1.15 for eight in ten. Most bulk selenides read about 0.7, as did Ge₂Sb₂Te₅, the best-measured film, while one laboratory's films and two Te-rich glasses mostly read high. It followed the changes among bulk Ge–Ga–Se glasses, but among like tellurides it did worse than assuming none. Other temperatures are unchecked, and many such glasses soften or crystallise below 600 K.", "at_300_k_w_per_m_k": 0.144, "along_x_y_and_z_at_300_k_w_per_m_k": [0.117, 0.186, 0.127], "by_temperature_w_per_m_k": {"100 K": 0.128, "150 K": 0.137, "200 K": 0.14, "250 K": 0.142, "300 K": 0.144, "400 K": 0.145, "500 K": 0.145, "600 K": 0.146}}, "dielectric_response": {"method": "Perturbation theory in r²SCAN+rVV10 by our DFT code, on one shifted k-point, with the ions' part from the harmonic modes at Γ. One soft mode can dominate that part in a cell.", "known_error": "These weren't checked against measurements, and defect levels in a quenched cell's gap can inflate them. In 99 chalcogenide cells the electronic constant was a median 6% above that of a method in VASP, and the static one 9%.", "electronic_dielectric_constant": 7.11, "static_dielectric_constant": 9.95, "mean_born_charges_e": {"As": 0.68, "Ge": 2.43, "S": -1.41, "Se": -1.25}}, "run_times": ["r²SCAN+rVV10 relaxation, perturbation theory with a field and Allen–Feldman sums in our DFT code (100 atoms): 810 s on 16 vCPUs (AMD EPYC)."]}